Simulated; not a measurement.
{"series": "Rh adatoms on metals' fcc (100) faces", "what_changes": "the substrate's metal", "about": "These values are gathered from the members' own records, and the series may have further members that aren't given here. A pair of members is compared in the methods that have both. The methods disagree on it if two put it in opposite orders, each by more than any stated margin, and it's otherwise too close to tell if one is within that margin. Signs are counted likewise. A percentage is null where the mean size is within the margin. Agreement between methods doesn't show that they're right.", "quantities": [{"quantity": "adsorption energy, in eV", "methods_and_checks": ["Plane-wave PAW in the DFT code. Sites and paths were searched on a learned potential that was corrected to each member's first method, and were converged in every semilocal one, while any hybrid's values are single points. An adsorption energy is from the clean slab and the free atom, and is negative where the atom binds. Against 26 measured adsorption energies of metal atoms, nearly all on metals, r²SCAN+rVV10's median error is 26% (0.53 eV; always guessing the measured median gives 15%), and it binds too strongly in 21. That misses our mark of 10%."], "members": [{"member": "Al(100)", "note": "Its own record lists a doubt, and the adatom is only metastable on the surface.", "r²SCAN+rVV10": -7.116, "PBEsol": -8.11, "RPBE": -6.59}, {"member": "Ni(100)", "RPBE": -4.238, "r²SCAN+rVV10": -5.002}, {"member": "Cu(100)", "r²SCAN+rVV10": -4.096, "PBEsol": -4.863, "RPBE": -3.547}, {"member": "Rh(100)", "note": "Its own record lists a doubt.", "r²SCAN+rVV10": -4.967, "PBEsol": -5.741, "RPBE": -4.318}, {"member": "Pd(100)", "note": "Its own record lists a doubt.", "PBEsol": -5.046, "r²SCAN+rVV10": -4.392, "RPBE": -3.681}, {"member": "Ag(100)", "r²SCAN+rVV10": -3.263, "PBEsol": -4.061, "RPBE": -2.769}, {"member": "Ir(100)", "r²SCAN+rVV10": -5.592, "PBEsol": -6.345, "RPBE": -4.918}, {"member": "Pt(100)", "note": "Its own record lists a doubt.", "r²SCAN+rVV10": -5.16, "PBEsol": -5.826, "RPBE": -4.391}, {"member": "Au(100)", "note": "Its own record lists a doubt, and the adatom is only metastable on the surface. A rearranged structure has an adsorption energy of -4.44 eV in r²SCAN+rVV10.", "r²SCAN+rVV10": -3.884, "PBEsol": -4.697, "RPBE": -3.28}], "agreement": {"margin": 0.02, "all methods": {"on_each_member's_sign": {"agree": 9, "disagree": 0}, "on_each_pair's_order": {"agree": 35, "disagree": 1}}, "RPBE against r²SCAN+rVV10": {"on_each_member's_sign": {"agree": 9, "disagree": 0}, "on_each_pair's_order": {"agree": 35, "disagree": 1}, "mean_difference": 0.638, "mean_absolute_difference_as_percent_of_the_mean_size": 13.2, "mean_absolute_difference_in_changes_between_members_as_percent_of_their_mean_size": 9.5}, "PBEsol against r²SCAN+rVV10": {"on_each_member's_sign": {"agree": 8, "disagree": 0}, "on_each_pair's_order": {"agree": 28, "disagree": 0}, "mean_difference": -0.777, "mean_absolute_difference_as_percent_of_the_mean_size": 16.2, "mean_absolute_difference_in_changes_between_members_as_percent_of_their_mean_size": 8.3}}}, {"quantity": "barrier for hopping, in the easiest direction, in eV", "methods_and_checks": ["Plane-wave PAW in the DFT code. Sites and paths were searched on a learned potential that was corrected to each member's first method, and were converged in every semilocal one, while any hybrid's values are single points. A barrier for hopping is the highest saddle on the lowest route that was found from the adatom's lowest site to a copy of it, less that site's energy. On flat faces, mostly of metals, r²SCAN+rVV10's barriers have a median error of 26% against 87 measurements, which misses our mark of 20%."], "members": [{"member": "Ni(100)", "RPBE": 0.835, "r²SCAN+rVV10": 0.9}, {"member": "Cu(100)", "r²SCAN+rVV10": 0.894, "PBEsol": 0.974, "RPBE": 0.873}, {"member": "Rh(100)", "note": "Its own record lists a doubt.", "r²SCAN+rVV10": 0.937, "PBEsol": 1.012, "RPBE": 0.859}, {"member": "Pd(100)", "note": "Its own record lists a doubt.", "PBEsol": 1.103, "r²SCAN+rVV10": 1.03, "RPBE": 0.926}, {"member": "Ag(100)", "r²SCAN+rVV10": 0.894, "PBEsol": 1.107, "RPBE": 0.892}, {"member": "Ir(100)", "r²SCAN+rVV10": 1.06, "PBEsol": 1.091, "RPBE": 0.95}, {"member": "Pt(100)", "note": "Its own record lists a doubt.", "r²SCAN+rVV10": 1.154, "PBEsol": 1.232, "RPBE": 1.028}, {"member": "Au(100)", "note": "Its own record lists a doubt, and the adatom is only metastable on the surface. A rearranged structure has an adsorption energy of -4.44 eV in r²SCAN+rVV10.", "r²SCAN+rVV10": 1.109, "PBEsol": 1.37, "RPBE": 1.09}], "agreement": {"margin": 0.02, "r²SCAN+rVV10 against RPBE": {"on_each_member's_sign": {"agree": 8, "disagree": 0}, "on_each_pair's_order": {"agree": 22, "disagree": 2, "too_close_to_tell": 4}, "mean_difference": 0.0656, "mean_absolute_difference_as_percent_of_the_mean_size": 7.0, "mean_absolute_difference_in_changes_between_members_as_percent_of_their_mean_size": 54.7}, "PBEsol against RPBE": {"on_each_member's_sign": {"agree": 7, "disagree": 0}, "on_each_pair's_order": {"agree": 16, "disagree": 0, "too_close_to_tell": 5}, "mean_difference": 0.182, "mean_absolute_difference_as_percent_of_the_mean_size": 19.2, "mean_absolute_difference_in_changes_between_members_as_percent_of_their_mean_size": 69.4}}}, {"quantity": "barrier for exchange with a surface atom, in eV", "methods_and_checks": ["Plane-wave PAW in the DFT code. Sites and paths were searched on a learned potential that was corrected to each member's first method, and were converged in every semilocal one, while any hybrid's values are single points. In an exchange the adatom takes a surface atom's place, and that atom becomes the adatom. On flat faces, mostly of metals, r²SCAN+rVV10's barriers have a median error of 26% against 87 measurements, which misses our mark of 20%."], "members": [{"member": "Ni(100)", "RPBE": 1.037, "r²SCAN+rVV10": 1.155}, {"member": "Cu(100)", "r²SCAN+rVV10": 0.804, "PBEsol": 0.783, "RPBE": 0.69}, {"member": "Rh(100)", "note": "Its own record lists a doubt.", "r²SCAN+rVV10": 1.143, "PBEsol": 1.326, "RPBE": 1.084}, {"member": "Pd(100)", "note": "Its own record lists a doubt.", "PBEsol": 0.635, "r²SCAN+rVV10": 0.788, "RPBE": 0.613}, {"member": "Ag(100)", "r²SCAN+rVV10": 0.515, "PBEsol": 0.546, "RPBE": 0.403}, {"member": "Ir(100)", "r²SCAN+rVV10": 1.073, "PBEsol": 1.186, "RPBE": 0.984}, {"member": "Pt(100)", "note": "Its own record lists a doubt.", "r²SCAN+rVV10": 0.487, "PBEsol": 0.499, "RPBE": 0.387}, {"member": "Au(100)", "note": "Its own record lists a doubt, and the adatom is only metastable on the surface. A rearranged structure has an adsorption energy of -4.44 eV in r²SCAN+rVV10.", "r²SCAN+rVV10": 0.286, "PBEsol": 0.307, "RPBE": 0.188}], "agreement": {"margin": 0.02, "r²SCAN+rVV10 against RPBE": {"on_each_member's_sign": {"agree": 8, "disagree": 0}, "on_each_pair's_order": {"agree": 25, "disagree": 0, "too_close_to_tell": 3}, "mean_difference": 0.108, "mean_absolute_difference_as_percent_of_the_mean_size": 16.1, "mean_absolute_difference_in_changes_between_members_as_percent_of_their_mean_size": 9.0}, "PBEsol against RPBE": {"on_each_member's_sign": {"agree": 7, "disagree": 0}, "on_each_pair's_order": {"agree": 20, "disagree": 0, "too_close_to_tell": 1}, "mean_difference": 0.133, "mean_absolute_difference_as_percent_of_the_mean_size": 21.5, "mean_absolute_difference_in_changes_between_members_as_percent_of_their_mean_size": 21.8}}}]}